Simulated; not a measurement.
{"what": "the Cl 2p, Zn 2p, Ga 2p and O 1s XPS lines at a defect", "defect": "a vacancy of O", "passivant": "Cl", "place": "0.3 Å into the amorphous InGa₃Zn₂O₈ from interface 1, amorphous InGa₃Zn₂O₈ under amorphous Al₂O₃", "stack": "amorphous Al₂O₃ on amorphous InGa₃Zn₂O₈", "model": "The clean cell has 270 atoms and is 11.0 × 11.0 Å in the plane. It repeats 14 Å of amorphous InGa₃Zn₂O₈ and 11 Å of amorphous Al₂O₃, with no vacuum. The periodic stack has 14 Å of amorphous InGa₃Zn₂O₈ and 11 Å of amorphous Al₂O₃, with two abrupt interfaces and no hydrogen. Both glasses were melted and quenched together, with walls to keep their cations from mixing, on the learned potential NEP89, and then annealed on the learned potential PET-MAD, while a restraint kept the layers from polarising along the normal. This one was chosen from 8 that r²SCAN relaxed, by their energies, gaps, built-in fields and odd coordinations. It was quenched as InGaZnO₄, and Ga then replaced half of the In, evenly in depth and on the sites with fewer neighbours. r²SCAN aged it by keeping whichever of 1022 local disturbances lowered it, and relaxed its atoms and its period at a fixed area. The glass rearranged on that replacement, with atoms moving by up to 2.2 Å, so a site may have other neighbours than in the InGaZnO₄ stack. It is one model of many possible local structures.", "method": "XPS binding energies by ΔSCF in VASP 6.6.1, with plane waves to 420 eV and PAW potentials, in the screened hybrid HSE06, the meta-GGA r²SCAN and the GGA PBEsol, each self-consistent. A binding energy is the total energy with one core electron taken from one atom, less the ground state's, with the atoms held. The valence electrons relax about the hole. The hole is spherical and has no spin, and the other core electrons are frozen, so there are no multiplets, spin–orbit splittings, satellites or widths. The structures were relaxed beforehand in our DFT code's HSE06. The runs have the one k-point (¼, ¼, ¼). The electron leaves the cell, and the hole's periodic images are removed by this study's own solution of Komsa and Pasquarello's model, with the layers' calculated optical permittivities. That leaves a lone hole at its nearest interface, with the thick layer on each side going on for ever, and with any layer of under 8.5 Å between them as it is. No layer has free carriers. The defect has the lowest form that a search found near its site, from starts that were built by rule or proposed by learned potentials. It's named as it was built, and its bonds show what it became. Only a few of the added and near atoms have a hole. Most near ones were picked for a bond to an added atom or for the largest change of their potential in our DFT code, so they aren't typical. Each charge has the spin that a search for lower electronic states found in our DFT code, and keeps it with the hole. Of the charges that stayed at the defect, those given are up to three that HSE06 has lowest as the Fermi level crosses the upper half of the gap of amorphous InGa₃Zn₂O₈, with the one at its top, and the neutral one of a bare O vacancy. None under −4 was tried, and those over +4 only for some impurities and added protons. The defect's own images are removed by that model too, with static permittivities, and its cell is lined up with the clean stack at the far atoms. The PAW files are Al_GW, Cl_GW, Ga_d, In_d, O and Zn. VASP's warning from BRMIX comes once, as a charged cell's run starts from neutral atoms' densities, and is harmless there. Where mixing didn't settle, a run went on by direct minimisation, and any error from FEXCP is that first try's.", "known_errors": "Against measurements, this study's HSE06 values (r²SCAN's at metals) were off on average by 0.32 eV (28.4%) in 55 shifts of atoms at interfaces or defects (with the right sign in 50 of the 51 of 0.3 eV or more), 0.33 eV (12.1%) in 16 shifts between layers (with the right sign in 16 of the 16 of 0.3 eV or more) and 0.42 eV (42% of a typical shift of 1 eV) in 38 lines counted from another element's or from a metal's Fermi level. Our marks are 25% with nine right signs in ten for each of the first two groups, and 0.5 eV for the third. By those, the first misses. Without GeO₂'s values, whose miss led us to change Ge's PAW file, the first group was 0.29 eV (26.6%) off, and the first misses. 49 more measured values have no calculated one. A measured peak's assignment to a bonding is itself often inferred, and some were measured on another shell, as Ga's and Ge's 3d. Of the shifts in the first two groups, Ga's 6 were 0.39 eV (55%) off, too small; O's 12 were 0.50 eV (32.1%) off. As a test of the frozen core, HSE06's shifts between gas molecules were set against all-electron ΔSCF in PySCF: Cl 2p was, on average over 2 shifts, 0.04 eV (4%) too large; Zn 2p was, on average over 2 shifts, 0.07 eV (5%) too small; Ga 2p was, on average over 2 shifts, 0.08 eV (5%) too large; O 1s was, on average over 15 shifts, 0.02 eV (1%) off. In r²SCAN, a cell of twice the area moved six shifts in three clean stacks by up to 0.04 eV (4% of a shift of 1 eV), and a 4 × 4 mesh of k-points by up to 0.01. A shift between two layers includes this model's interface dipole. Its error can only be judged from the band offsets, which have the functional's own error too. Over this study's defects the size checks average 0.02, 0.03 and 0.07 eV at charges 0, ±1 and ±2 (about 9, 3 and 6% of the initial-state changes), though far-reaching forms have none. At ±3 and ±4, where few have one, the correction for the defect's images averages 0.4 eV (25%). No higher charge has one, so those are the least sure. ", "conventions": "A shift is positive where the binding energy is higher, and counts from a layer's mean line in the clean stack: Zn 2p, Ga 2p and O 1s from that of the amorphous InGa₃Zn₂O₈ and O 1s from that of the amorphous Al₂O₃. A mean line is that of the layer's regular inner atoms, with their mean initial state and the mean screening of up to three of them. A shift's initial-state part is that of the core's Kohn–Sham level in the ground state, and its final-state part is the rest, which comes from how the hole is screened. Where both layers have an element, each atom's shift counts from the layer in which it lies. No shift between the two layers is given, since this model's interface dipole is probably far from a real stack's. Each binding energy is calculated as a difference from the same line in a gas, and put on an absolute scale by the measured Cl 2p₃/₂ at 207.22 eV in HCl (as given in Jolly, Lawrence Berkeley Laboratory report LBL-2565, 1974, on an old scale that is probably about 0.2 eV low), Zn 2p₃/₂ at 1029.1 eV in Zn (as given in J. Chem. Phys., 68, 696, 1978) and O 1s at 539.9 eV in H₂O (as given in Huang, J. Chem. Theory Comput., 20, 7990, 2024). A shift uses no measured value. The valence edge of amorphous InGa₃Zn₂O₈ is its bulk's, at the layer's middle in the clean stack, in each functional's own bands, and a crystal's includes spin–orbit coupling. Its distance from this cell's last filled level is our DFT code's, with r²SCAN's for PBEsol. A measurement from the Fermi level is higher by that level's height over the edge. An IAO charge is an atom's charge in our DFT code's intrinsic atomic orbitals, in HSE06, without the hole. Atoms keep their numbers in the clean stack. A depth counts from the plane that divides two layers, which an interface's own atoms can lie on either side of. Interface 1 is amorphous InGa₃Zn₂O₈ under amorphous Al₂O₃. Interface 2 is amorphous InGa₃Zn₂O₈ over amorphous Al₂O₃. Added atoms follow the last. A change is an atom's binding energy with the defect, less its own in the clean stack. Places in Å count from the defect's centre, with z across the layers.", "mean_lines_of_the_clean_stack": [{"line": "Ga 2p", "layer": "amorphous InGa₃Zn₂O₈", "inner_atoms": 18, "of_which_a_hole_counts_in_the_mean": 3, "shift_eV": "the zero", "Ga 2p binding energy from the valence edge of amorphous InGa₃Zn₂O₈, less that of gaseous GaCl₃ from the vacuum, eV": {"HSE06": -11.05, "r²SCAN": -10.27, "PBEsol": -10.0}, "standard_deviation_of_their_initial_state_shifts_in_PBEsol_eV": 0.25, "slope_of_the_layer's_initial_state_shifts_along_z_in_PBEsol_eV_per_nm": 0.11, "part of the line that is screening by the other layers, in the continuum model, eV": 0.03}, {"line": "Zn 2p", "layer": "amorphous InGa₃Zn₂O₈", "inner_atoms": 12, "of_which_a_hole_counts_in_the_mean": 3, "shift_eV": "the zero", "Zn 2p₃/₂ binding energy from the valence edge of amorphous InGa₃Zn₂O₈, eV": {"HSE06": 1019.13, "r²SCAN": 1019.85, "PBEsol": 1019.98}, "standard_deviation_of_their_initial_state_shifts_in_PBEsol_eV": 0.38, "slope_of_the_layer's_initial_state_shifts_along_z_in_PBEsol_eV_per_nm": 0.11, "part of the line that is screening by the other layers, in the continuum model, eV": 0.04}, {"line": "O 1s", "layer": "amorphous InGa₃Zn₂O₈", "inner_atoms": 45, "of_which_a_hole_counts_in_the_mean": 3, "shift_eV": "the zero", "O 1s binding energy from the valence edge of amorphous InGa₃Zn₂O₈, eV": {"HSE06": 528.02, "r²SCAN": 528.86, "PBEsol": 529.22}, "standard_deviation_of_their_initial_state_shifts_in_PBEsol_eV": 0.39, "slope_of_the_layer's_initial_state_shifts_along_z_in_PBEsol_eV_per_nm": 0.11, "part of the line that is screening by the other layers, in the continuum model, eV": 0.03}, {"line": "O 1s", "layer": "amorphous Al₂O₃", "inner_atoms": 39, "of_which_a_hole_counts_in_the_mean": 3, "shift_eV": "the zero", "standard_deviation_of_their_initial_state_shifts_in_PBEsol_eV": 0.45, "slope_of_the_layer's_initial_state_shifts_along_z_in_PBEsol_eV_per_nm": -0.11, "part of the line that is screening by the other layers, in the continuum model, eV": -0.04}], "the_same_atoms_in_the_clean_stack": [{"atom": "Zn47", "place": "0.1 Å into the amorphous InGa₃Zn₂O₈ from interface 1", "bonds_angstrom": {"O246": 1.896, "O216": 1.934, "O226": 2.008, "O240": 2.038}, "iao_charge": 1.55, "Zn 2p shift, eV": {"HSE06": 0.53, "r²SCAN": 0.54, "PBEsol": 0.55}, "parts_of_PBEsol's_shift_eV": {"initial_state": 0.47, "final_state": 0.08}}, {"atom": "Ga11", "place": "0.5 Å into the amorphous InGa₃Zn₂O₈ from interface 1", "bonds_angstrom": {"O193": 1.808, "O216": 1.839, "O106": 1.87, "O101": 1.899}, "iao_charge": 1.08, "Ga 2p shift, eV": {"HSE06": 0.1, "r²SCAN": 0.12, "PBEsol": 0.13}, "parts_of_PBEsol's_shift_eV": {"initial_state": 0.08, "final_state": 0.05}}, {"atom": "O106", "place": "0.3 Å into the amorphous InGa₃Zn₂O₈ from interface 1", "bonds_angstrom": {"Ga11": 1.87, "Al179": 2.01, "Ga25": 2.063, "In31": 2.286}, "iao_charge": -0.79, "O 1s shift, eV": {"HSE06": 0.32, "r²SCAN": 0.34, "PBEsol": 0.32}, "parts_of_PBEsol's_shift_eV": {"initial_state": 0.2, "final_state": 0.12}}], "with_the_defect": [{"charge": "+1", "net_spin_moment_mu_B": 0, "Fermi levels at which our DFT code's HSE06 has it lowest of the charges that stayed at the defect, in eV over the valence edge of amorphous InGa₃Zn₂O₈ where that layer comes nearest, in a gap of 2.86 eV": [0.0, 2.86], "place": "0.8 Å into the amorphous InGa₃Zn₂O₈ from interface 1", "new_bonds_angstrom": {"Ga11–O264": 2.09, "Ga11–Cl271": 2.52, "Zn47–O204": 2.12, "Zn47–Cl271": 2.36, "Al179–Cl271": 2.52}, "broken_bonds_angstrom": {"Zn47–O226": 2.33}, "atoms_with_a_hole": [{"atom": "Cl271", "which": "added", "place": "0.8 Å into the amorphous InGa₃Zn₂O₈ from interface 1", "bonds_angstrom": {"Zn47": 2.358, "Al179": 2.516, "Ga11": 2.52}, "bond_angles_degrees": [82, 111, 145], "iao_charge": -0.31, "Cl 2p₃/₂ binding energy from the valence edge of amorphous InGa₃Zn₂O₈, eV": {"HSE06": 197.1, "r²SCAN": 197.91, "PBEsol": 198.09}}, {"atom": "Zn47", "which": "bonded to the added Cl", "place": "0.2 Å into the amorphous InGa₃Zn₂O₈ from interface 1", "bonds_angstrom": {"O246": 1.923, "O240": 1.982, "O204": 2.124, "Cl271": 2.358}, "iao_charge": 1.52, "Zn 2p shift, eV": {"HSE06": 1.3, "r²SCAN": 1.29, "PBEsol": 1.2}, "parts_of_PBEsol's_shift_eV": {"initial_state": 1.24, "final_state": -0.04}, "change_eV": {"HSE06": 0.76, "r²SCAN": 0.76, "PBEsol": 0.64}, "parts_of_PBEsol's_change_eV": {"initial_state": 0.77, "final_state": -0.13}}, {"atom": "Ga11", "which": "bonded to the added Cl", "place": "0.5 Å into the amorphous InGa₃Zn₂O₈ from interface 1", "bonds_angstrom": {"O193": 1.789, "O106": 1.876, "O101": 1.92, "O264": 2.087, "Cl271": 2.52}, "iao_charge": 1.03, "Ga 2p shift, eV": {"HSE06": 0.95, "r²SCAN": 0.93, "PBEsol": 0.86}, "parts_of_PBEsol's_shift_eV": {"initial_state": 0.88, "final_state": -0.02}, "change_eV": {"HSE06": 0.85, "r²SCAN": 0.8, "PBEsol": 0.73}, "parts_of_PBEsol's_change_eV": {"initial_state": 0.8, "final_state": -0.07}}, {"atom": "O106", "which": "2.8 Å from the defect's centre", "place": "0.2 Å into the amorphous InGa₃Zn₂O₈ from interface 1", "bonds_angstrom": {"Ga11": 1.876, "Al179": 1.944, "Ga25": 2.134, "In31": 2.417}, "iao_charge": -0.78, "O 1s shift, eV": {"HSE06": 0.88, "r²SCAN": 0.88, "PBEsol": 0.81}, "parts_of_PBEsol's_shift_eV": {"initial_state": 0.77, "final_state": 0.04}, "change_eV": {"HSE06": 0.56, "r²SCAN": 0.54, "PBEsol": 0.48}, "parts_of_PBEsol's_change_eV": {"initial_state": 0.57, "final_state": -0.09}}], "near_atoms_angstrom": {"Cl271": [0.0, 0.0, 0.0], "Zn47": [-2.27, 0.27, 0.58], "Al179": [2.37, 0.42, 0.73], "Ga11": [0.71, -2.4, 0.29], "O106": [2.34, -1.52, 0.56], "O246": [-2.4, 1.1, -1.15], "O112": [2.61, 0.83, -0.95], "O101": [-0.05, -2.27, 2.05], "O193": [-0.32, -2.85, -1.1], "O62": [1.85, 1.91, 1.63], "O226": [-1.49, 2.07, 1.86], "Al192": [0.2, 2.14, 2.42], "Ga3": [-1.26, 2.72, -1.32], "O215": [0.25, 0.47, 3.24], "Al164": [-0.82, -0.94, 3.04], "O240": [-2.35, -0.18, 2.51], "O138": [0.38, 3.37, -0.69]}, "PBEsol's initial-state changes of the near atoms' lines, with no hole, eV": {"Zn47 2p": 0.77, "Al179 2p": 0.65, "Ga11 2p": 0.8, "O106 1s": 0.57, "O246 1s": 0.22, "O112 1s": 0.44, "O101 1s": 0.3, "O193 1s": 0.13, "O62 1s": 0.55, "O226 1s": 0.04, "Al192 2p": 0.44, "Ga3 2p": 0.33, "O215 1s": 0.37, "Al164 2p": 0.26, "O240 1s": 0.3, "O138 1s": 0.28}}], "agreement_of_the_functionals_on_the_changes": {"margin": 0.1, "all methods": {"on_each_atom's_sign": {"agree": 3, "disagree": 0}, "on_each_pair's_order": {"agree": 2, "disagree": 0, "too_close_to_tell": 1}}, "r²SCAN against HSE06": {"on_each_atom's_sign": {"agree": 3, "disagree": 0}, "on_each_pair's_order": {"agree": 2, "disagree": 0, "too_close_to_tell": 1}, "mean_difference": -0.0233, "mean_absolute_difference_as_percent_of_the_mean_size": 3.2, "mean_absolute_difference_in_changes_between_atoms_as_percent_of_their_mean_size": 17.2}, "PBEsol against HSE06": {"on_each_atom's_sign": {"agree": 3, "disagree": 0}, "on_each_pair's_order": {"agree": 2, "disagree": 0, "too_close_to_tell": 1}, "mean_difference": -0.107, "mean_absolute_difference_as_percent_of_the_mean_size": 14.7, "mean_absolute_difference_in_changes_between_atoms_as_percent_of_their_mean_size": 13.8}}, "median minutes for one hole on 32 CPUs, with each functional starting from the last one's orbitals": {"PBEsol": 9.0, "r²SCAN": 5.5, "HSE06": 69.5}, "run_times": ["single points of the ground state in VASP, in PBEsol, then r²SCAN, then HSE06, 2 runs (270 atoms): 6,343 to 6,964 s each on 32 vCPUs (AMD EPYC).", "single points with a core hole in VASP, in PBEsol, then r²SCAN, then HSE06, 19 runs (270 atoms): 3,727 to 7,929 s each on 32 vCPUs (AMD EPYC, Intel Xeon)."]}